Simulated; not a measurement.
{"formula": "LiDyO2", "space_group": "Pnma", "property": "phonon spectrum", "method": {"name": "harmonic phonons by finite displacements in r²SCAN", "program": "Our DFT code for the forces and phonopy 4.13 for the interpolation, with our own scripts for the force constants and sums", "known_error": "In our tests of r²SCAN on insulators without moments, the highest optical frequency at Γ, without any longitudinal shift, was typically 1.3% from the measured one (91 crystals) and the entropy at 298 K 1.2% (62), with nine in ten within about 6 and 4%, but one soft polar mode was 30% too low."}, "notes": ["The force constants are from frozen waves at 12 distinct wavevectors, on a superlattice that is at least 10 Å across.", "The LO–TO splitting is from Born charges and ε∞ found by perturbation theory in our DFT code with r²SCAN.", "The optical frequencies at Γ are without the shift of the longitudinal modes.", "The sums over the modes are given whether or not the crystal survives to each temperature, and leave out anharmonicity and thermal expansion.", "The sums also lack the part of the 4f electrons that are held in the core.", "An instability between the calculated wavevectors could be missed, as could a weak one to a uniform strain.", "The Debye temperature is that of a Debye spectrum with the same mean frequency, and can lie far from the usual one, which rests on the sound waves.", "The dispersion's lines are in the reciprocal axes of the conventional cell, and run from Γ up to the wave that doubles the primitive cell. A point with * is interpolated, which is least sure for the lowest branches, and can make a real mode imaginary. At ζ = 0 the longitudinal modes have their shift for that direction.", "Wavevectors q are in the reciprocal axes of the conventional cell.", "Our tests of these vibrations against measurement had no crystal with a partly filled 4f shell in the core.", "The remaining notes are on the crystal's structure and ground state.", "Dy is calculated as trivalent, with its 4f electrons held in the core, so their moment and levels are left out. Its PAW file is pslibrary's, regenerated with an added f projector that was set by agreement with VASP.", "The gap in r²SCAN is usually too narrow, but the 4f levels that are left out, above all Pr's and Tb's, can really lie inside a wide gap, and make the real one narrower still."], "caution": "The crystal's structure or ground state is in some doubt; see the notes after the results.", "structure": {"cell": {"a": 11.147, "b": 3.366, "c": 5.266}, "sites": [["Li", "4c", 0.0665, 0.25, 0.0962], ["Dy", "4c", 0.3597, 0.25, 0.0457], ["O", "4c", 0.0266, 0.25, 0.7421], ["O", "4c", 0.2049, 0.25, 0.3056]], "relaxed_in": "r²SCAN", "starting_structure": "a calculated one from the Materials Project"}, "values": {"has_imaginary_modes": false, "highest_frequency_cm-1": 708, "optical_frequencies_at_gamma_cm-1": [57, 75, 80, 93, 116, 143, 147, 151, 154, 204, 205, 239, 240, 249, 251, 263, 286, 287, 307, 320, 332, 345, 356, 365, 368, 378, 388, 393, 396, 396, 398, 401, 417, 434, 486, 495, 503, 505, 521, 570, 607, 613, 621, 624, 682], "highest_longitudinal_frequency_at_gamma_cm-1": 708, "frequencies_at_zone_boundary_cm-1": {"q = (1/2, 0, 0)": [38, 38, 48, 48, 84, 84, 88, 88, 138, 138, 159, 159, 204, 204, 247, 247, 257, 257, 287, 287, 298, 298, 334, 334, 363, 363, 366, 366, 382, 382, 397, 397, 398, 398, 406, 406, 490, 490, 505, 505, 523, 523, 603, 603, 623, 623, 682, 682], "q = (0, 0, 1/2)": [64, 64, 81, 81, 85, 85, 107, 107, 119, 119, 167, 167, 207, 207, 249, 249, 258, 258, 299, 299, 301, 301, 336, 336, 341, 341, 349, 349, 369, 369, 387, 387, 408, 408, 423, 423, 428, 428, 497, 497, 546, 546, 584, 584, 642, 642, 698, 698], "q = (1/2, 0, 1/2)": [65, 65, 79, 79, 85, 85, 96, 96, 145, 145, 152, 152, 207, 207, 249, 249, 258, 258, 294, 294, 299, 299, 336, 336, 346, 346, 351, 351, 375, 375, 387, 387, 403, 403, 408, 408, 439, 439, 499, 499, 549, 549, 580, 580, 642, 642, 698, 698], "q = (0, 1/2, 1/2)": [90, 90, 91, 91, 108, 108, 117, 117, 195, 195, 199, 199, 246, 246, 249, 249, 296, 296, 312, 312, 317, 317, 318, 318, 344, 344, 355, 355, 368, 368, 370, 370, 447, 447, 462, 462, 486, 486, 503, 503, 542, 542, 564, 564, 608, 608, 609, 609], "q = (1/2, 1/2, 1/2)": [90, 90, 90, 90, 113, 113, 113, 113, 196, 196, 196, 196, 247, 247, 247, 247, 306, 306, 306, 306, 317, 317, 317, 317, 351, 351, 351, 351, 368, 368, 368, 368, 454, 454, 454, 454, 494, 494, 494, 494, 554, 554, 554, 554, 609, 609, 609, 609], "q = (0, 1/2, 0)": [100, 100, 105, 105, 111, 111, 125, 125, 186, 186, 199, 199, 255, 255, 264, 264, 290, 290, 300, 300, 327, 327, 329, 329, 348, 348, 367, 367, 387, 387, 401, 401, 434, 434, 440, 440, 478, 478, 496, 496, 550, 550, 556, 556, 598, 598, 620, 620], "q = (1/2, 1/2, 0)": [104, 104, 104, 104, 117, 117, 117, 117, 193, 193, 193, 193, 259, 259, 259, 259, 296, 296, 296, 296, 328, 328, 328, 328, 359, 359, 359, 359, 393, 393, 393, 393, 437, 437, 437, 437, 486, 486, 486, 486, 552, 552, 552, 552, 611, 611, 611, 611]}, "dispersion_cm-1": {"(ζ, 0, 0)": {"ζ = 0": [0, 0, 0, 57, 75, 80, 93, 121, 143, 147, 151, 154, 204, 205, 239, 249, 251, 263, 286, 287, 298, 307, 320, 345, 357, 365, 365, 368, 378, 388, 393, 396, 396, 398, 401, 417, 486, 495, 503, 505, 521, 524, 600, 607, 621, 624, 682, 682], "ζ = 1/4*": [20, 25, 43, 51, 67, 83, 92, 119, 127, 147, 156, 157, 204, 205, 242, 249, 253, 261, 286, 287, 298, 303, 325, 342, 359, 365, 365, 367, 379, 386, 395, 396, 398, 398, 399, 414, 487, 493, 504, 505, 522, 524, 601, 606, 621, 624, 682, 682], "ζ = 1/2": [38, 38, 48, 48, 84, 84, 88, 88, 138, 138, 159, 159, 204, 204, 247, 247, 257, 257, 287, 287, 298, 298, 334, 334, 363, 363, 366, 366, 382, 382, 397, 397, 398, 398, 406, 406, 490, 490, 505, 505, 523, 523, 603, 603, 623, 623, 682, 682]}, "(0, ζ, 0)": {"ζ = 0": [0, 0, 0, 57, 75, 80, 93, 116, 143, 147, 151, 154, 204, 205, 239, 240, 249, 263, 286, 287, 307, 320, 332, 345, 357, 364, 365, 368, 378, 393, 396, 396, 398, 401, 417, 434, 486, 495, 503, 505, 521, 570, 595, 607, 613, 621, 624, 682], "ζ = 1/4": [65, 71, 79, 109, 114, 127, 134, 135, 151, 154, 161, 170, 214, 227, 230, 243, 282, 285, 285, 309, 328, 333, 337, 348, 350, 353, 356, 365, 369, 373, 392, 399, 423, 427, 429, 463, 475, 488, 490, 497, 532, 570, 581, 588, 590, 615, 616, 648], "ζ = 1/2": [100, 100, 105, 105, 111, 111, 125, 125, 186, 186, 199, 199, 255, 255, 264, 264, 290, 290, 300, 300, 327, 327, 329, 329, 348, 348, 367, 367, 387, 387, 401, 401, 434, 434, 440, 440, 478, 478, 496, 496, 550, 550, 556, 556, 598, 598, 620, 620]}, "(0, 0, ζ)": {"ζ = 0": [0, 0, 0, 57, 75, 80, 93, 116, 143, 148, 151, 154, 204, 205, 240, 249, 251, 255, 263, 286, 287, 320, 332, 345, 347, 357, 365, 368, 378, 388, 396, 396, 398, 401, 415, 417, 434, 486, 495, 505, 512, 570, 607, 609, 613, 621, 682, 708], "ζ = 1/4*": [42, 51, 62, 70, 81, 82, 91, 104, 130, 136, 162, 164, 205, 206, 232, 254, 257, 262, 282, 291, 292, 303, 339, 346, 350, 351, 352, 355, 375, 381, 388, 392, 400, 405, 419, 425, 432, 446, 495, 496, 535, 551, 596, 599, 630, 635, 691, 705], "ζ = 1/2": [64, 64, 81, 81, 85, 85, 107, 107, 119, 119, 167, 167, 207, 207, 249, 249, 258, 258, 299, 299, 301, 301, 336, 336, 341, 341, 349, 349, 369, 369, 387, 387, 408, 408, 423, 423, 428, 428, 497, 497, 546, 546, 584, 584, 642, 642, 698, 698]}}, "density_of_states": {"bin_width_cm-1": 40, "percent_of_modes": [0, 3, 10, 7, 4, 3, 7, 10, 12, 10, 7, 5, 5, 5, 4, 6, 1, 1]}, "mean_frequency_cm-1": 338, "mean_frequency_by_element_cm-1": {"Li": 417, "Dy": 142, "O": 396}, "debye_temperature_of_the_mean_frequency_K": 648, "widest_gap_cm-1": 0, "zero_point_energy_meV_per_atom": 62.8, "vibrational_free_energy_meV_per_atom": {"50 K": 63, "100 K": 61, "200 K": 52, "298 K": 35, "600 K": -53, "1000 K": -225}, "vibrational_entropy_J_per_K_mol_atoms": {"50 K": 1.3, "100 K": 4.8, "200 K": 12.8, "298 K": 19.8, "600 K": 35.1, "1000 K": 47.3}, "isochoric_heat_capacity_J_per_K_mol_atoms": {"50 K": 2.9, "100 K": 7.6, "200 K": 15.6, "298 K": 19.6, "600 K": 23.4, "1000 K": 24.3}, "isochoric_specific_heat_at_298_K_J_per_g_K": 0.389, "mean_on_site_force_constant_N_per_m": {"Li": 81, "Dy": 257, "O": 161}, "rms_displacement_along_one_axis_at_298_K_Å": {"Li": 0.115, "Dy": 0.066, "O": 0.078}, "rms_displacement_along_one_axis_at_0_K_Å": {"Li": 0.083, "Dy": 0.03, "O": 0.055}, "rms_displacement_by_axis_at_298_K_Å": {"Li": {"a": 0.106, "b": 0.141, "c": 0.093}, "Dy": {"a": 0.065, "b": 0.061, "c": 0.071}, "O": {"a": 0.078, "b": 0.078, "c": 0.076}}}, "ground_state": {"method": "r²SCAN", "program": "our DFT code", "energy_above_hull_meV_per_atom": 0, "magnetic_order_without_4f_moments": "none"}, "notes_on_the_results": {"notes": ["The zone's boundary is listed only where a wave doubles the cell. The softest mode there has 82% of its kinetic energy on Dy and 13% on O, and moves the atoms mostly along b.", "The spectrum has no gap wider than 6 cm⁻¹.", "The remaining notes are on the crystal's structure and ground state.", "Learned potentials relaxed some other structures of this formula and put them higher, and DFT didn't calculate them, so one may still be lower."]}, "run_times": {"this_property": ["Our DFT code, r²SCAN single point, 17 runs (16 atoms, 64 k-points): 9 to 21 s each on 4 vCPUs (AMD EPYC), summing to 4.6 min.", "Our DFT code, r²SCAN single point, 72 runs: from 8 s (32 atoms, 32 k-points) to 58 s (64 atoms, 16 k-points) on 16 vCPUs, summing to 20 min.", "Our DFT code, r²SCAN DFPT permittivity and Born charges with their ground state (16 atoms, 48 k-points, 192-point k-mesh for the field's response in a reduced basis, 448-point k-mesh for the sum of the electric susceptibility): 67 s on 16 vCPUs (AMD EPYC).", "phonopy, phonon spectrum and thermal properties from given force constants (16 atoms): 8 s on 4 vCPUs (Intel Xeon).", "phonopy, phonon density of states from given force constants (16 atoms): 3 s on 4 vCPUs (Intel Xeon).", "phonopy, phonon dispersion from given force constants (16 atoms): 2 s on 4 vCPUs (Intel Xeon).", "Together these used 6.1 vCPU-hours."]}}